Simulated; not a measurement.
{"formula": "Rb2KLuBr6", "space_group": "Fm-3m", "property": "relaxed structure and formation energy", "method": {"name": "r²SCAN+rVV10", "program": "dft"}, "notes": ["A learned potential took the relaxation's first steps, and DFT finished it. No distortion of lower symmetry was looked for, except any that an order of spins or orbitals brings, so the crystal may be unstable against one.", "The hull is built from a list of measured and predicted phases of these elements, in the same method. Most of those were relaxed by a learned potential and then loosely by DFT, which in a few left the potential's cell as it was.", "The formation energy is relative to bcc Rb, bcc K, hcp Lu (ferromagnetic in r²SCAN+rVV10, unlike the real metal; the moments lower that metal by about 25 meV per Lu atom) and solid Br₂.", "Our list of phases has no other structure of this formula, so none was compared.", "The gap of a halide in r²SCAN+rVV10 is typically 25 to 35% too narrow, by our tests."], "structure": {"cell": {"a": 11.483}, "sites": [["Rb", "8c", 0.25, 0.25, 0.25], ["K", "4a", 0, 0, 0], ["Lu", "4b", 0.5, 0.5, 0.5], ["Br", "24e", 0.2641, 0, 0]], "relaxed_in": "r²SCAN+rVV10", "before_relaxation": {"source": "a calculated one from the Alexandria database", "space_group": "Fm-3m", "cell": {"a": 11.745}, "sites": [["Rb", "8c", 0.25, 0.25, 0.25], ["K", "4a", 0, 0, 0], ["Lu", "4b", 0.5, 0.5, 0.5], ["Br", "24e", 0.267, 0, 0]]}}, "values": {"formation_energy_eV_per_atom": -2.008, "energy_above_hull_meV_per_atom": 58, "cohesive_energy_eV_per_atom": 3.61, "band_gap_eV": 4.65, "gap_is_direct": true, "least_direct_gap_eV": 4.65, "density_g_per_cm3": 3.79, "volume_Å3_per_atom": 37.86, "magnetic_order": "none", "dimensions_of_bonding": 3, "is_polar": false, "nearest_neighbours_Å": {"Lu–Br": 2.71, "K–Br": 3.03, "Rb–Br": 4.06}, "neighbours": {"Rb": "12 Br at 4.06 Å [RbBr₁₂ cuboctahedron]", "K": "6 Br at 3.03 Å [KBr₆ octahedron]", "Lu": "6 Br at 2.71 Å [LuBr₆ octahedron]", "Br": "1 Lu at 2.71 Å, 1 K at 3.03 Å and 4 Rb at 4.06 Å"}, "lowest_mixture_of_other_formulas": [{"formula": "Rb3LuBr6", "space_group": "P2_1/c", "share_of_atoms": 0.667, "formation_energy_eV_per_atom": -2.076, "structure_is_by_analogy": true}, {"formula": "K3LuBr6", "space_group": "P2_1/c", "share_of_atoms": 0.333, "formation_energy_eV_per_atom": -2.047, "structure_is_by_analogy": true}], "energy_above_that_mixture_meV_per_atom": 58}, "notes_on_the_results": {"notes": ["No moments survive from a start with parallel spins.", "The band gap is direct, at Γ."], "on_the_method": {"known_error": "On compounds with a large volume per atom in our tests, it missed measured formation enthalpies by 0.06 eV per atom and volumes by 1.7% on average. Its competing phases and elements may have used any of our builds. Put on one zero, their energies agreed within 0.13 meV per atom in nine of ten, but about one magnetic run in fifty ended in another state."}}, "run_times": {"relaxation_and_ground_state": ["The learned potential PET-MAD, first guess at the structure, which DFT may not use (10 atoms): 16 s on 4 vCPUs (AMD EPYC).", "r²SCAN+rVV10 single point (10 atoms, 3×3×3 k-mesh, spin-polarised): 11 s on 4 vCPUs (Intel Xeon).", "r²SCAN+rVV10 relaxation (10 atoms, 3×3×3 k-mesh, 5 steps): 15 s on 4 vCPUs (Intel Xeon).", "r²SCAN+rVV10 relaxation (10 atoms, 5×5×5 k-mesh, 2 steps): 9 s on 16 vCPUs (Intel Xeon).", "r²SCAN+rVV10 single point with band energies, 2 runs (10 atoms, 3×3×3 k-mesh): 11 s (bands at 2 k-points) and 16 s (bands at 22 k-points) on 4 vCPUs (Intel Xeon).", "Together these used 7.0 vCPU-minutes."]}}